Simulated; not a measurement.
{"property": "migration barrier of a dopant or an impurity", "host": "HfSiO4", "host_structure": "zircon-type", "guest": "Ag", "defect": "interstitial Ag", "charge": 1, "unpaired_electrons": 0, "choice_of_charge": "A rough first look in r²SCAN tried the charges +2, +1 and 0. This one was taken as the lowest of those over part of the gap. It needn't be the stable one at a given Fermi level.", "definition": "The highest point of the lowest path that was found on which the guest can travel without end in at least one direction, counted from the defect's lowest form (a form is a relaxed local minimum), at a fixed charge and spin. As for diffusion in equilibrium, the path needn't pass through that form, though a guest that starts there has to get out of it first. The guest may take a host atom's site while that atom stays beside it (within 3.3 Å for the lowest form, unless the path has a lower one, and about 4.7 Å on the way, or 0.3 Å more in the larger cell). It leaves out the energy to form the defect, and any trapping at others.", "method": "Plane-wave PAW DFT in our DFT code, on the host's r²SCAN lattice, with the supercell fixed and all atoms free. Forms were relaxed from many starts and joined by climbing-image elastic bands, in r²SCAN at 420 eV, in 96 sites with one mean-value k-point. The search then went on from its low forms and hops in 324 sites with the Γ point. In all it took 57 relaxations and 25 bands in r²SCAN. r²SCAN's barrier is from single points on the deciding structures, at 520 eV with one mean-value k-point. HSE06's adds to each of those the change from r²SCAN to HSE06 in the 96-site cell, where both relaxed the forms and the bands. HSE06 had no search of its own. The barrier has no spin polarisation. Single points at 420 eV, with the searches' k-points, then tested the lowest form and the highest saddle against r²SCAN's triplet and, if that lay under 2.5 eV above, against a start with opposite spins. Warnings about magnetism can come from those. A charged cell has a uniform background, and no correction, which would nearly cancel in a barrier. There is no zero-point, thermal, spin–orbit or added dispersion term.", "known_errors": "Against measured barriers of interstitials, r²SCAN missed 13 in covalent semiconductors, mostly silicon, by 0.11 eV on average (at worst 0.75 too low); 5 of H, Li and He in TiO₂, SnO₂ and In₂O₃ by 0.42 eV on average (at worst 1.15 too low); and 10 loosely measured ones, most in nitrides, by 0.43 eV on average (at worst 1.15 too low). HSE06 did about as well. None was of a halogen or in HfO₂, ZrO₂ or Al₂O₃, and a measured barrier can include trapping or be along a harder direction. The search can miss a lower form or path. A second one, with other random starts and twice the effort, moved 3 of 97 barriers by over 0.1 eV. VASP, on the same structures, came within 0.02 eV of 18 r²SCAN barriers of closed-shell defects in hosts with a gap, on average, and 0.11 at worst.", "migration_barrier_eV": {"r2SCAN": 0.03, "HSE06": 0.03}, "r2SCAN_barrier_is_for_travel": "along [0 0 1]", "directions": {"about": "These are r²SCAN's as relaxed, and those by extent count from form A. Directions and planes are in the conventional cell, and stand for their equivalents, which together may span more dimensions than one path does. All but the lowest had a lighter search, and so are upper bounds.", "r2SCAN_barriers_by_extent_of_travel_eV": {"along [0 0 1]": 0.03, "in all three dimensions": 2.7}}, "path": {"about": "Structures and energies here are r²SCAN's as relaxed, before the final single points, and energies count from form A. A letter stands for all of a form's copies by symmetry, and a hop may be taken either way. Up to five of the lowest forms are listed, with those on the path. Other atoms than those named may lie well off their sites.", "forms": {"A": {"r2SCAN_energy_eV": 0.0, "is": "Ag between the sites. Nearest to the guest are 4 O at 2.14 to 2.20 Å, 1 Si at 2.50 Å, 2 O at 2.60 Å and 1 Hf at 2.64 Å."}, "B": {"r2SCAN_energy_eV": 1.48, "is": "Ag between the sites. Nearest to the guest are 4 O at 2.10 to 2.29 Å."}, "C": {"r2SCAN_energy_eV": 1.99, "is": "Ag between the sites, with a displaced Si atom 3.2 Å from it. Nearest to the guest are 2 O at 2.04 Å and 2 O at 2.43 Å."}}, "hops": [{"hop": 1, "between": ["A", "A"], "largest_moves": "Ag by 1.5 Å", "r2SCAN_energies_along_it_eV": [0.0, 0.01, 0.03, 0.01, 0.0], "is_the_highest": true}], "a_sequence_of_hops_that_repeats": [1], "at_the_highest_saddle": "Nearest to the guest are 6 O at 2.11 to 2.46 Å and 2 Si at 2.57 Å."}, "r2SCAN_as_relaxed_by_sites_in_the_supercell_eV": {"96": 0.03, "324": 0.03, "96, for the larger cell's form and saddle": 0.03}, "structures": {"about": "The cells are the host's r²SCAN ones. The atoms are those within 4.5 Å of the guest, in Å from it, as r²SCAN relaxed them. The saddle needn't lie beside the lowest form.", "space_group": "I4_1/amd (141)", "conventional_cell_ang": [[6.582, 0.0, 0.0], [0.0, 6.582, 0.0], [0.0, 0.0, 5.971]], "supercell_ang": [[-9.872, 9.872, 8.957], [9.872, -9.872, 8.957], [9.872, 9.872, -8.957]], "lowest_form": ["Ag 0.00 0.00 0.00", "O -0.37 2.05 0.47", "O 2.05 -0.37 -0.48", "O -0.48 -1.86 1.06", "O -1.85 -0.48 -1.07", "Si -1.76 -1.76 -0.01", "O 1.73 0.50 1.87", "O 0.50 1.73 -1.89", "Hf 1.87 1.86 -0.01", "Si -1.62 1.79 1.50", "Si 1.79 -1.62 -1.51", "Hf 1.80 -1.66 1.53", "Hf -1.66 1.79 -1.54", "O -1.54 0.49 2.48", "O 0.49 -1.55 -2.50", "O -2.80 1.73 0.39", "O 1.73 -2.80 -0.40", "O -2.89 -1.68 1.12", "O -1.68 -2.89 -1.13", "O 0.50 -1.58 3.36", "O -1.58 0.50 -3.37", "Hf -1.61 -1.61 2.99", "Hf -1.61 -1.62 -3.01", "Si 1.72 1.70 2.97", "Si 1.71 1.72 -2.98", "O 1.80 2.94 1.91", "O 2.94 1.79 -1.92", "O 1.75 3.85 -0.42", "O 3.85 1.75 0.41", "O -1.67 2.94 2.62", "O 2.95 -1.67 -2.63", "O 3.82 -1.63 1.10", "O -1.63 3.82 -1.11", "O 0.49 1.72 4.02", "O 1.73 0.49 -4.04", "O 1.73 -3.68 1.92", "O -3.68 1.72 -1.93"], "highest_saddle": ["Ag 0.00 0.00 0.00", "O 2.05 -0.43 -0.30", "O -2.05 -0.43 0.30", "O 0.42 1.91 1.18", "O -0.42 1.91 -1.18", "O 0.49 -1.61 1.79", "O -0.49 -1.61 -1.79", "Si 1.79 -1.68 0.77", "Si -1.79 -1.68 -0.77", "Hf -1.77 1.88 0.78", "Hf 1.77 1.88 -0.78", "O -1.63 0.53 2.60", "O 1.63 0.53 -2.60", "Hf -1.70 -1.60 2.26", "Hf 1.70 -1.60 -2.26", "O -1.68 -2.83 0.35", "O 1.68 -2.83 -0.35", "Si 1.66 1.78 2.24", "Si -1.66 1.78 -2.24", "O 2.87 1.79 1.15", "O -2.87 1.79 -1.15", "O 1.65 0.52 3.26", "O -1.65 0.52 -3.26", "O 2.93 -1.68 1.89", "O -2.93 -1.68 -1.90", "O 1.69 3.87 -0.35", "O -1.69 3.87 0.35", "O 3.77 1.77 -1.17", "O -3.77 1.77 1.17", "O -1.70 2.96 2.67", "O 1.70 2.96 -2.67", "Hf 1.66 -1.56 3.75", "Hf -1.66 -1.56 -3.75", "Si -1.65 1.72 3.72", "Si 1.65 1.72 -3.72", "O -0.43 -1.55 4.12", "O 0.43 -1.55 -4.12", "O -3.76 -1.61 1.86", "O 3.76 -1.61 -1.86"]}, "warnings_in_any_run_including_those_set_aside": {"cutoff_below_recommended": "The cutoff of 420 eV is below the recommended 500 eV.", "changed_orbitals": "An atom's p, d or f electrons moved to other orbitals or atoms between two SCF runs.", "neb_end_point": "The first end point is at least 1.519 eV higher than another geometry on the same side of the energy maximum, so the barrier from this end point is underestimated."}, "run_times": ["a first look at one charge, with several r²SCAN relaxations side by side, in our DFT code (97 atoms): 420 s on 16 vCPUs (AMD EPYC).", "a stretch of the search, which is many r²SCAN relaxations and elastic bands, in our DFT code, 2 runs (97 to 325 atoms): 2,485 to 2,689 s each on 16 vCPUs (AMD EPYC).", "r²SCAN single point, in our DFT code, 2 runs (97 atoms): 24 to 25 s each on 16 vCPUs (AMD EPYC).", "r²SCAN single point, at the higher cutoff and on the finer mesh, in our DFT code, 2 runs (325 atoms): 126 to 150 s each on 16 vCPUs (AMD EPYC).", "relaxations in r²SCAN and then in HSE06, in our DFT code (97 atoms): 117 s on 16 vCPUs (AMD EPYC).", "elastic bands in r²SCAN and then in HSE06, with their ends' relaxations, in our DFT code (97 atoms): 508 s on 16 vCPUs (AMD EPYC).", "HSE06 single point, in our DFT code (97 atoms): 78 s on 16 vCPUs (AMD EPYC).", "r²SCAN single points that test a closed shell against spin-polarised states, in our DFT code, 3 runs (97 to 325 atoms): 56 to 329 s each on 16 vCPUs (AMD EPYC)."]}